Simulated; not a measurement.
{"formula": "SrMoO4", "space_group": "I4_1/a", "property": "the optical frequencies, with the atoms that move in each", "method": {"name": "lattice dynamics at Γ, starting from the crystal as relaxed in PBE0", "program": "our DFT code", "run_in": "PBE0", "as_run": ["Our DFT code calculated the vibrations at Γ by perturbation theory in PBE0, for the relaxed crystal. The force constants come from a coarser k-mesh than usual, and are corrected by the change that r²SCAN shows between the two."], "in_general": "The harmonic frequencies at the zone centre of the primitive cell are calculated in the ground state's own method and magnetic order, for a metal or an insulator. They leave out the longitudinal shift, anharmonicity and the rest of the zone, so they can't show that a crystal is stable. Against 15 or more crystals' measurements, r²SCAN's and HSE06's highest frequency was typically 2 or 3% off, more if soft. Our DFT code gives the force constants, or VASP the forces on displaced atoms, from which our own scripts take them. The scripts impose the crystal's symmetry and the acoustic sum rule, and find the modes."}, "notes": ["Our DFT code calculated the vibrations at Γ by perturbation theory in PBE0, for the relaxed crystal. The force constants come from a coarser k-mesh than usual, and are corrected by the change that r²SCAN shows between the two."], "structure": {"origin_choice": 2, "cell": {"a": 5.418, "c": 12.043}, "sites": [["Sr", "4a", 0, 0.25, 0.125], ["Mo", "4b", 0, 0.25, 0.625], ["O", "16f", 0.134, 0.0142, 0.7055]], "relaxed_in": "PBE0", "starting_structure": "a measured one from the Crystallography Open Database"}, "values": {"lowest_optical_vibration_at_Γ_in_cm⁻¹": 99, "highest_vibration_at_Γ_without_the_longitudinal_shift_in_cm⁻¹": 934}, "notes_on_the_results": {"notes": ["Optical vibrations at Γ in cm⁻¹, each with the element that has the largest share of its kinetic energy: 99 (63% Mo), 113 (×2, 67% Sr), 132 (×2, 61% O), 133 (×2, 41% Mo), 143 (64% Sr), 153 (85% Sr), 155 (×2, 53% O), 184 (100% O), 228 (×2, 90% O), 241 (100% O), 275 (85% O), 322 (×2, 83% O), 328 (100% O), 330 (99% O), 378 (94% O), 387 (×2, 91% O), 400 (100% O), 404 (97% O), 810 (81% O), 816 (×2, 78% O), 827 (×2, 77% O), 869 (78% O), 934 (100% O), 934 (100% O). In a polar crystal these are the transverse frequencies.", "Each element's frequency in cm⁻¹, if one of its atoms moved in every primitive cell, all in step, with the other atoms held, as a root mean square over sites and directions: Sr 127, Mo 413 and O 516. The root mean square of all the frequencies at Γ, with the three acoustic ones as zero, is 457 cm⁻¹."]}, "run_times": {"this_calculation": ["Our DFT code, PBE0 DFPT Γ-point phonons with their ground state (12 atoms, 32 k-points): 7.8 min on 16 vCPUs (Intel Xeon).", "Our DFT code, r²SCAN DFPT Γ-point phonons with their ground state, 2 runs (12 atoms): 36 s (32 k-points) and 48 s (75 k-points) on 16 vCPUs.", "Together these used 2.5 vCPU-hours."]}}